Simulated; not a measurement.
{"formula": "Ta4AlC3", "space_group": "P6_3/mmc", "property": "Bader charges", "method": {"name": "r²SCAN, with Bader's analysis of the density", "program": "our DFT code", "known_error": "In our tests on over 100 crystals, our DFT code's and VASP's mean charges of an element differed by 0.01 e in the median, and by about 0.3 e at most, in perchlorates, where our DFT code's match a calculation with all the electrons."}, "notes": ["Sites are numbered by element in the order of the structure's list, and are given only where an element's atoms differ by 0.05 e or more.", "A Bader charge is not an oxidation state: in a salt it's usually smaller, and in an alloy it also counts how the atoms share the space.", "Our own script averages the atoms' charges, and gives any maximum of the density on a bond between two like atoms of a non-metal or metalloid to those atoms.", "Electrons between the atoms, as in an electride, count as an atom's unless the density has a maximum there.", "The values leave out spin–orbit coupling."], "caution": "The crystal's structure or ground state is in some doubt; see the notes after the results.", "values": {"mean_charges_e": {"Ta": 1.52, "Al": -0.14, "C": -1.99}, "charges_of_unlike_sites_e": {"Ta1": 1.07, "Ta2": 1.98, "C1": -1.95, "C2": -2.0}, "mean_basin_volumes_Å3": {"Ta": 12.9, "Al": 17.2, "C": 11.2}}, "structure": {"cell": {"a": 3.125, "c": 24.168}, "sites": [["Ta", "4e", 0, 0, 0.1574], ["Ta", "4f", "1/3", "2/3", 0.0553], ["Al", "2c", "1/3", "2/3", 0.25], ["C", "2a", 0, 0, 0], ["C", "4f", "1/3", "2/3", 0.6079]], "relaxed_in": "r²SCAN", "starting_structure": "a measured one from the Crystallography Open Database"}, "ground_state": {"method": "r²SCAN", "program": "our DFT code", "energy_above_hull_meV_per_atom": 4, "magnetic_order": "none"}, "notes_on_the_results": {"notes": ["The remaining notes are on the crystal's structure and ground state.", "Learned potentials relaxed some other structures of this formula and put them higher, and DFT didn't calculate them, so one may still be lower."]}, "run_times": {"this_property": ["Our DFT code, r²SCAN single point with Bader charges (16 atoms, 512 k-points): 38 s on 4 vCPUs (AMD EPYC)."]}}